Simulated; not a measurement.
{"formula": "Hf3O3N2", "space_group": "Cmcm", "property": "phonon spectrum", "method": {"name": "harmonic phonons by finite displacements in r²SCAN", "program": "The DFT code for the forces and phonopy 4.13 for the interpolation, with our own scripts for the force constants and sums", "known_error": "In our tests of r²SCAN on insulators without moments, the highest optical frequency at Γ, without any longitudinal shift, was typically 1.3% from the measured one (91 crystals) and the entropy at 298 K 1.2% (62), with nine in ten within about 6 and 4%, but one soft polar mode was 30% too low."}, "notes": ["The force constants are from frozen waves at 6 distinct wavevectors, on a superlattice that is at least 8 Å across.", "The LO–TO splitting is from Born charges and ε∞ found by perturbation theory with r²SCAN.", "The optical frequencies at Γ are without the shift of the longitudinal modes.", "The sums over the modes are given whether or not the crystal survives to each temperature, and leave out anharmonicity and thermal expansion.", "An instability between the calculated wavevectors could be missed, as could a weak one to a uniform strain.", "The Debye temperature is that of a Debye spectrum with the same mean frequency, and can lie far from the usual one, which rests on the sound waves.", "The dispersion's lines are in the reciprocal axes of the conventional cell, and run from Γ up to the wave that doubles the primitive cell. A point with * is interpolated, which is least sure for the lowest branches, and can make a real mode imaginary. At ζ = 0 the longitudinal modes have their shift for that direction. On a superlattice under 10 Å across, a low mode with * can be off by half or more, as one was in our test of HfVGe. Here the interpolation may well make the lowest modes too soft.", "Wavevectors q are in the reciprocal axes of the conventional cell. After ≡ comes the shortest equivalent one.", "The values leave out spin–orbit coupling.", "The remaining notes are on the crystal's structure and ground state.", "The gap in r²SCAN is typically 20 to 30% too narrow, by our tests."], "caution": "Some of these results are doubtful; see the notes after them.", "structure": {"cell": {"a": 4.031, "b": 10.51, "c": 10.535}, "sites": [["Hf", "4c", 0, 0.1918, 0.25], ["Hf", "8f", 0, 0.1438, 0.5571], ["O", "4c", 0, 0.7519, 0.25], ["O", "8f", 0, 0.0436, 0.116], ["N", "8f", 0, 0.3008, 0.0789]], "relaxed_in": "r²SCAN", "starting_structure": "a calculated one from the Materials Project"}, "values": {"has_imaginary_modes": false, "highest_frequency_cm-1": 805, "optical_frequencies_at_gamma_cm-1": [88, 89, 94, 103, 123, 125, 140, 146, 149, 155, 170, 172, 178, 205, 210, 215, 235, 243, 255, 297, 323, 332, 342, 399, 404, 449, 463, 477, 484, 498, 503, 529, 540, 551, 564, 568, 595, 622, 635, 650, 660, 677, 709, 723, 733], "highest_longitudinal_frequency_at_gamma_cm-1": 780, "frequencies_at_zone_boundary_cm-1": {"q = (1, 0, 0) ≡ (0, 1, 0)": [45, 66, 97, 99, 102, 107, 113, 123, 126, 127, 135, 147, 157, 159, 170, 190, 194, 196, 210, 219, 239, 258, 311, 317, 321, 353, 432, 446, 449, 483, 485, 491, 498, 519, 523, 525, 551, 560, 598, 622, 630, 650, 651, 665, 677, 691, 745, 770], "q = (0, 0, 1/2)": [48, 48, 53, 53, 91, 91, 115, 115, 131, 131, 143, 143, 150, 150, 186, 186, 204, 204, 232, 232, 247, 247, 326, 326, 363, 363, 432, 432, 468, 468, 483, 483, 518, 518, 535, 535, 581, 581, 588, 588, 637, 637, 668, 668, 704, 704, 729, 729], "q = (1, 0, 1/2) ≡ (0, 1, 1/2)": [68, 68, 84, 84, 110, 110, 116, 116, 132, 132, 138, 138, 163, 163, 175, 175, 188, 188, 218, 218, 250, 250, 310, 310, 360, 360, 416, 416, 468, 468, 486, 486, 517, 517, 523, 523, 572, 572, 588, 588, 640, 640, 668, 668, 681, 681, 756, 756], "q = (1/2, 1/2, 0)": [80, 90, 109, 111, 118, 120, 131, 133, 149, 155, 178, 183, 189, 194, 214, 216, 218, 236, 242, 249, 250, 275, 301, 309, 334, 361, 397, 424, 435, 439, 453, 467, 470, 470, 496, 526, 528, 530, 605, 609, 630, 636, 745, 754, 788, 794, 796, 802], "q = (1/2, 1/2, 1/2)": [92, 92, 100, 100, 120, 120, 137, 137, 165, 165, 170, 170, 192, 192, 198, 198, 243, 243, 244, 244, 256, 256, 308, 308, 366, 366, 398, 398, 432, 432, 462, 462, 473, 473, 510, 510, 529, 529, 607, 607, 633, 633, 749, 749, 790, 790, 800, 800]}, "dispersion_cm-1": {"(ζ, 0, 0)": {"ζ = 0": [0, 0, 0, 88, 89, 94, 103, 123, 125, 140, 146, 149, 155, 170, 172, 178, 205, 210, 215, 235, 243, 261, 297, 323, 332, 342, 399, 404, 463, 477, 484, 498, 503, 529, 540, 551, 564, 568, 595, 598, 635, 650, 660, 677, 709, 723, 732, 780], "ζ = 1/2*": [89, 91, 108, 109, 117, 122, 125, 130, 144, 156, 176, 181, 186, 199, 215, 218, 220, 234, 237, 253, 265, 276, 291, 315, 332, 360, 397, 425, 438, 442, 455, 464, 464, 469, 496, 525, 527, 532, 605, 607, 631, 636, 744, 752, 789, 795, 796, 804], "ζ = 1": [45, 66, 97, 99, 102, 107, 113, 123, 126, 127, 135, 147, 157, 159, 170, 190, 194, 196, 210, 219, 239, 258, 311, 317, 321, 353, 432, 446, 449, 483, 485, 491, 498, 519, 523, 525, 551, 560, 598, 622, 630, 650, 651, 665, 677, 691, 745, 770]}, "(0, ζ, 0)": {"ζ = 0": [0, 0, 0, 88, 89, 94, 103, 123, 125, 140, 146, 150, 155, 172, 172, 178, 205, 210, 215, 235, 243, 255, 297, 323, 332, 342, 404, 445, 449, 463, 477, 484, 498, 529, 540, 551, 564, 568, 595, 622, 627, 650, 660, 675, 677, 709, 732, 775], "ζ = 1/2*": [30, 44, 93, 95, 96, 102, 103, 120, 124, 130, 135, 141, 161, 165, 178, 187, 189, 199, 225, 228, 237, 257, 306, 317, 326, 351, 424, 449, 449, 463, 479, 488, 498, 519, 532, 550, 551, 566, 594, 622, 623, 650, 659, 671, 678, 696, 746, 772], "ζ = 1": [45, 66, 97, 99, 102, 107, 113, 123, 126, 127, 135, 147, 157, 159, 170, 190, 194, 196, 210, 219, 239, 258, 311, 317, 321, 353, 432, 446, 449, 483, 485, 491, 498, 519, 523, 525, 551, 560, 598, 622, 630, 650, 651, 665, 677, 691, 745, 770]}, "(0, 0, ζ)": {"ζ = 0": [0, 0, 0, 89, 89, 94, 103, 123, 125, 140, 146, 149, 155, 170, 172, 178, 205, 212, 215, 235, 243, 255, 323, 332, 342, 399, 404, 446, 449, 477, 484, 498, 503, 529, 539, 540, 551, 564, 595, 622, 635, 637, 650, 677, 700, 709, 723, 732], "ζ = 1/4*": [24, 28, 47, 72, 74, 105, 118, 122, 122, 134, 141, 145, 152, 162, 176, 191, 198, 211, 221, 240, 240, 253, 323, 329, 348, 382, 419, 441, 454, 480, 484, 486, 507, 531, 531, 540, 564, 570, 591, 610, 636, 637, 658, 675, 701, 707, 725, 731], "ζ = 1/2": [48, 48, 53, 53, 91, 91, 115, 115, 131, 131, 143, 143, 150, 150, 186, 186, 204, 204, 232, 232, 247, 247, 326, 326, 363, 363, 432, 432, 468, 468, 483, 483, 518, 518, 535, 535, 581, 581, 588, 588, 637, 637, 668, 668, 704, 704, 729, 729]}}, "density_of_states": {"bin_width_cm-1": 50, "percent_of_modes": [1, 7, 13, 12, 10, 4, 5, 4, 5, 9, 7, 4, 7, 2, 5, 5, 0]}, "mean_frequency_cm-1": 367, "mean_frequency_by_element_cm-1": {"Hf": 165, "O": 432, "N": 573}, "debye_temperature_of_the_mean_frequency_K": 704, "widest_gap_cm-1": 13, "branch_groups": [{"branches": 22, "range_cm-1": [0, 276], "kinetic_energy_percent": {"Hf": 79, "O": 20}}, {"branches": 26, "range_cm-1": [289, 805], "kinetic_energy_percent": {"O": 52, "N": 45}}], "zero_point_energy_meV_per_atom": 68.3, "vibrational_free_energy_meV_per_atom": {"50 K": 68, "100 K": 66, "200 K": 57, "298 K": 40, "600 K": -47, "1000 K": -218}, "vibrational_entropy_J_per_K_mol_atoms": {"50 K": 1.4, "100 K": 5.2, "200 K": 13.1, "298 K": 19.9, "600 K": 34.7, "1000 K": 46.7}, "isochoric_heat_capacity_J_per_K_mol_atoms": {"50 K": 3.2, "100 K": 8.2, "200 K": 14.9, "298 K": 18.8, "600 K": 23.0, "1000 K": 24.2}, "isochoric_specific_heat_at_298_K_J_per_g_K": 0.245, "mean_on_site_force_constant_N_per_m": {"Hf": 364, "O": 208, "N": 288}, "rms_displacement_along_one_axis_at_298_K_Å": null, "rms_displacement_along_one_axis_at_0_K_Å": null, "rms_displacement_by_axis_at_298_K_Å": null}, "ground_state": {"method": "r²SCAN", "program": "dft", "energy_above_hull_meV_per_atom": 25, "magnetic_order": "none"}, "notes_on_the_results": {"notes": ["No mode is imaginary at the wavevectors that were calculated. Between them the interpolation dips to 18i cm⁻¹ in a few modes, which is probably its own error.", "The zone's boundary is listed only where a wave doubles the cell. The softest mode there has 92% of its kinetic energy on Hf, and moves the atoms mostly along a.", "The displacements are unsettled and may be far off, and the sums at 50 to 200 K are less sure than the rest, since they rest on the longest waves, which the interpolation makes too soft.", "The remaining notes are on the crystal's structure and ground state.", "The crystal lies 25 meV per atom above another structure of this formula, one from our own calculations in space group Cmc2_1."]}, "run_times": {"this_property": ["r²SCAN single point, 17 runs (16 atoms, 64 k-points): 29 to 44 s each on 4 vCPUs (AMD EPYC), summing to 10 min.", "r²SCAN single point, 49 runs (32 atoms, 32 k-points): 25 to 38 s each on 16 vCPUs (AMD EPYC), summing to 24 min.", "r²SCAN DFPT permittivity and Born charges with their ground state (16 atoms, 48 k-points, further k-points of its own for the field's response): 32 s on 16 vCPUs (AMD EPYC).", "phonopy, phonon spectrum and thermal properties from given force constants (16 atoms): 5 s on 4 vCPUs (AMD EPYC).", "phonopy, phonon density of states from given force constants (16 atoms): 3 s on 4 vCPUs (AMD EPYC).", "phonopy, phonon dispersion from given force constants (16 atoms): 2 s on 4 vCPUs (AMD EPYC).", "Together these used 7.3 vCPU-hours."]}}